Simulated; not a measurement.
{"formula": "Ce6TaO12", "space_group": "R-3", "property": "orbital make-up of the electronic states", "method": {"name": "r²SCAN+U (U = 1 eV on Ce), with Löwdin's projections of the states", "program": "dft", "known_error": "We haven't tested it with a U on an f shell, and without a U another choice of orbitals often changes a share by 10 to 60% of itself, and typically moves a centre by 0.1 eV, or by 0.3 for an early metal's d and 0.7 for a metal's p."}, "notes": ["The DFT code projects the states on free atoms' orbitals, made orthogonal by Löwdin's method, and our own script averages over energy, so counts and shares are approximate.", "A shell's centre is the mean energy of the middle 80% of its filled states, over all its element's atoms, and its marks are the means around their 10% and 90% points. Its count includes its share of the bonds, so a formally empty shell has one too.", "What a shell has below the lowest energy that is counted, as in the 2s bands of N, O and F, is left out, so its count can be short.", "Energies are from the Fermi level, and states are counted down to −12 eV. A shell may have gaps between its marks, so its centre is a mean and needn't be a level. Weight in a distant band can pull a mark far out, and the centre too.", "The U lowers the filled states of the shell that it acts on and raises the empty ones, so these figures depend on its size.", "Densities of states are of both spins, and are converged to about 5%, except beside narrow peaks and in dips. Those at the Fermi level are averaged over about 0.1 eV, so beside a steep edge they take in its tail.", "Most metals' empty p shells aren't projected on, so their neighbours' counts and shares take in part of that weight.", "The d shell of Ce is wide enough to take in part of the neighbours' states, so its weight in the filled states and at the Fermi level can be too high.", "These states are calculated without spin–orbit coupling, which would split Ce 4f and Ta 5d.", "The remaining notes are on the crystal's structure and ground state.", "r²SCAN+U can choose the wrong magnetic order, or give one to a crystal that really has none."], "caution": "The crystal's structure or ground state is in some doubt; see the notes after the results.", "values": {"filled_shells": {"Ce 5d": {"electrons_per_atom": 1.2, "centre_eV": -4.74, "lower_mark_eV": -5.9, "upper_mark_eV": -3.5}, "Ce 4f": {"electrons_per_atom": 1.1, "centre_eV": -0.73, "lower_mark_eV": -3.9, "upper_mark_eV": 0.0}, "Ta 5d": {"electrons_per_atom": 2.3, "centre_eV": -5.85, "lower_mark_eV": -6.3, "upper_mark_eV": -4.8}, "O 2p": {"electrons_per_atom": 4.8, "centre_eV": -4.19, "lower_mark_eV": -5.8, "upper_mark_eV": -3.1}}, "states_at_the_fermi_level_per_eV_per_atom": null, "mean_states_per_eV_per_atom_in_ranges_from_the_fermi_level": {"−1.5 to 0 eV": 0.18, "−0.3 to 0 eV": 0.88, "0 to 0.3 eV": 0.18, "0 to 1.5 eV": 0.051}, "shares_at_the_fermi_level_percent": {"Ce 4f": 98, "O 2p": 1}, "states_at_the_fermi_level_per_eV_per_atom_of_its_element": null}, "structure": {"cell": {"a": 10.168, "c": 9.719}, "sites": [["Ce", "18f", 0.0483, 0.2567, 0.6525], ["Ta", "3a", 0, 0, 0], ["O", "18f", 0.0355, 0.2251, 0.402], ["O", "18f", 0.0398, 0.1855, 0.8916]], "relaxed_in": "r²SCAN+U (U = 1 eV on Ce)", "starting_structure": "a calculated one from the Alexandria database"}, "ground_state": {"method": "r²SCAN+U", "program": "dft", "energy_above_hull_meV_per_atom": 0, "magnetic_order": "ferromagnetic", "kind_of_order_is_decided_in_this_method": false}, "notes_on_the_results": {"notes": ["No value is given for the states at the Fermi level, since the states vary too steeply with energy there for an average to describe them.", "Within 1.5 eV of the Fermi level the density of states, per eV and atom and averaged over about 0.1 eV, is highest (1.33) at −0.05 eV. It stays above half of that from −0.18 to +0.08 eV. Unaveraged, it is under 0.002, as in a gap or a very light band, from about −2.77 to −0.22 eV.", "The remaining notes are on the crystal's structure and ground state.", "One compound that might be among its lowest competing phases, Ce₁₆O₂₇ (from the Materials Project, space group P1, with 86 atoms in its primitive cell), went uncalculated, so the energy above the hull may be too low.", "The magnetic order is undecided, since the lowest states are too close to rank with confidence.", "The electrons with a U may settle in several states, and this is the lowest that a search found in this cell.", "The ground state's Fermi level lies less than 0.1 eV below a gap of about 1.3 eV, with 1 hole between them for every 19 atoms.", "The crystal comes out as a metal with its U, which suits insulators: a U favours moments, and an order of charges or orbitals that would open a gap can be missed."]}, "run_times": {"this_property": ["r²SCAN+U single point with density of states (19 atoms, 6×6×6 k-mesh, 10×10×10 k-mesh for the density of states, spin-polarised): 1.7 min on 16 vCPUs (AMD EPYC)."]}}